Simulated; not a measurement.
{"formula": "Ta2VTe6", "space_group": "C2/m", "property": "one free layer's structure and bands, and the energy to peel it off the crystal", "method": {"name": "r²SCAN+rVV10", "program": "dft", "known_error": "Layers with moments or a Hubbard U are all but untested against measurement, and in our tests of r²SCAN+rVV10 on others its exfoliation energies lay within the wide scatter of measurements for three crystals and 35% under the one measurement for a fourth, and of gapless layers only graphene has been compared, whose work function it put 0.3 eV too low."}, "notes": ["The layer's values leave out spin–orbit coupling.", "The free layer keeps the order of spins that it has within the crystal, and no other was tried.", "r²SCAN can give a metal moments that the real one lacks, so the layer's may be false, and so may the bands that it has with them.", "The shortest contact between the crystal's layers is Te–Te.", "The layer was relaxed with about 14 Å of vacuum between its images, keeping its symmetry, and wasn't tested for distortions or unstable vibrations. Its cell is converged to about 0.3% by its stress, with any steps made between relaxations in fixed cells.", "The space group and the ground state are the bulk crystal's, as are the sizes of the errors in the later notes, though their warnings about the method hold for the layer too.", "The remaining notes are on the crystal's structure and ground state.", "r²SCAN+rVV10 can give a metal moments that are too large, or that the real one lacks, and can choose the wrong order."], "caution": "The crystal's structure or ground state is in some doubt; see the notes after the results.", "structure": {"free_layer": {"layer_group_in_its_standard_setting": "c2/m11", "cell": {"a": 7.422, "b": 9.894, "gamma": 100.69}, "columns": ["element", "x", "y", "height_Å", "moment_within_its_sphere_μB"], "atoms": [["Ta", 0.326, 0.3097, -0.057, -0.01], ["Ta", 0.826, 0.3097, -0.057, 0.01], ["Ta", 0.174, 0.6903, 0.057, 0.01], ["Ta", 0.674, 0.6903, 0.057, -0.01], ["V", 0.0, 0.0, 0.0, 2.11], ["V", 0.5, 0.0, 0.0, -2.11], ["Te", 0.2764, 0.1039, -1.824, 0.0], ["Te", 0.7764, 0.1039, -1.824, 0.0], ["Te", 0.4462, 0.7836, -1.795, 0.03], ["Te", 0.9462, 0.7836, -1.795, -0.03], ["Te", 0.1115, 0.449, -1.657, -0.01], ["Te", 0.6116, 0.449, -1.657, 0.01], ["Te", 0.3885, 0.551, 1.657, 0.01], ["Te", 0.8884, 0.551, 1.657, -0.01], ["Te", 0.0538, 0.2163, 1.795, -0.03], ["Te", 0.5538, 0.2163, 1.795, 0.03], ["Te", 0.2236, 0.8961, 1.824, 0.0], ["Te", 0.7236, 0.8961, 1.824, 0.0]], "relaxed_in": "r²SCAN+rVV10"}, "bulk_crystal": {"cell": {"a": 14.99, "b": 3.727, "c": 9.431, "beta": 109.83}, "sites": [["Ta", "4i", 0.3489, 0, 0.7008], ["V", "2a", 0, 0, 0], ["Te", "4i", 0.0159, 0, 0.3028], ["Te", "4i", 0.3007, 0, 0.3724], ["Te", "4i", 0.3579, 0, 0.9858]], "relaxed_in": "r²SCAN+rVV10", "starting_structure": "a calculated one from the Open Quantum Materials Database"}}, "values": {"exfoliation_energy_meV_per_Å2": 22.4, "exfoliation_energy_meV_per_atom": 92, "layer_band_gap_eV": 0.0, "layer_work_function_eV": 4.85, "layer_magnetic_order": "antiferromagnetic", "layer_thickness_between_outermost_nuclei_Å": 3.65, "layer_strain_when_freed_percent": {"least": -1.4, "greatest": -0.4}, "layer_spacing_in_the_crystal_Å": 6.75, "shortest_contact_between_layers_Å": 3.82}, "ground_state": {"method": "r²SCAN+rVV10", "program": "dft", "energy_above_hull_meV_per_atom": 27, "magnetic_order": "antiferromagnetic"}, "notes_on_the_results": {"notes": ["The cell given is the layer's magnetic one, with 2 times the area of its chemical cell.", "The remaining notes are on the crystal's structure and ground state.", "Against the structure on which the magnetic orders were first compared, the lowest one's relaxation strains the crystal by up to 1.2% and shifts atoms by up to 0.12 Å."]}, "run_times": {"this_property": ["r²SCAN+rVV10 single point, 12 runs (18 atoms, spin-polarised): from 35 s (48 k-points, cell with vacuum) to 3.3 min (480 k-points) on 16 vCPUs (AMD EPYC), summing to 24 min.", "r²SCAN+rVV10 relaxation in a fixed cell, 6 runs (18 atoms, 48 k-points, spin-polarised, cell with vacuum): from 48 s (4 steps) to 73 s (6 steps) on 16 vCPUs (AMD EPYC), summing to 6.0 min.", "r²SCAN+rVV10 single point with band energies (18 atoms, 48 k-points, bands at 127 k-points, spin-polarised, cell with vacuum): 3.0 min on 16 vCPUs (AMD EPYC).", "Together these used 8.9 vCPU-hours."]}}